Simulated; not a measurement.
{"formula": "NiMn2O4", "space_group": "Imma", "property": "electronic permittivity and Born charges", "method": {"name": "HSE06 perturbation theory, with the ions held, on the structure from r²SCAN+U (U = 2.4 eV on Ni and 1.7 eV on Mn), in its magnetic order", "program": "dft", "known_error": "In our tests of HSE06 on 15 magnetic insulators, beside four in which it gave no value or didn't finish, the electronic permittivity was typically 6% from the measured one, and no crystal's mean error was much over 10%, except in two compounds of Eu, whose values were 20 and 51% too high."}, "notes": ["The indices and the reflectance, at normal incidence, hold well below the gap and above the vibrations, and the polarisability is by Clausius and Mossotti's relation. A single permittivity is a mean over directions, and the single index and the reflectance follow from the mean electronic permittivity. The principal indices are listed lowest first, and the birefringence is their spread.", "Tensors have x along a and y in the plane of a and b, and a Born tensor is that of the atom at its site's listed position, with a row for each direction of the field. An element's sites are numbered in the structure's order.", "The structure's stability wasn't tested in HSE06.", "The remaining notes are on the crystal's structure and ground state.", "In our tests on oxides, the gap in r²SCAN with a U missed measured ones by 0.5 eV on average, and was about as often too wide as too narrow.", "r²SCAN+U can choose the wrong magnetic order, or give one to a crystal that really has none."], "caution": "Some of these results are doubtful; see the notes after them.", "structure": {"cell": {"a": 5.885, "b": 5.921, "c": 8.516}, "sites": [["Ni", "4a", 0, 0, 0], ["Mn", "4c", 0.25, 0.25, 0.25], ["Mn", "4e", 0, 0.25, 0.6149], ["O", "8h", 0, 0.0324, 0.2468], ["O", "8i", 0.2329, 0.25, 0.027]], "relaxed_in": "r²SCAN+U (U = 2.4 eV on Ni and 1.7 eV on Mn)", "starting_structure": "a calculated one from the Materials Project"}, "values": {"electronic_permittivity": 6.42, "refractive_index": 2.53, "principal_refractive_indices": [2.428, 2.553, 2.614], "birefringence": 0.186, "reflectance_below_the_gap": 0.188, "electronic_polarisability_Å3_per_formula_unit": 11.4, "electronic_permittivity_tensor": [[6.83, 0, 0], [0, 5.9, 0], [0, 0, 6.52]], "born_charges_e": [{"site": "Ni", "mean": 1.93, "tensor": [[1.8, 0, 0], [0, 2.13, 0.96], [0, 1.13, 1.87]]}, {"site": "Mn1", "mean": 3.95, "tensor": [[5.77, 0, 0.52], [0, 1.95, 0], [0.45, 0, 4.12]]}, {"site": "Mn2", "mean": 2.31, "tensor": [[2.02, 0, 0], [0, 2.4, 0], [0, 0, 2.51]]}, {"site": "O1", "mean": -2.1, "tensor": [[-3.05, 0, 0], [0, -1.86, -0.11], [0, 0.11, -1.39]]}, {"site": "O2", "mean": -2.0, "tensor": [[-1.75, 0, 0.16], [0, -1.38, 0], [0.03, 0, -2.86]]}]}, "ground_state": {"method": "r²SCAN+U", "program": "dft", "energy_above_hull_meV_per_atom": 17, "magnetic_order": "ferrimagnetic"}, "notes_on_the_results": {"notes": ["Where the gap without exact exchange is narrow or closed, as it is here, HSE06's electronic permittivity can be far off.", "The remaining notes are on the crystal's structure and ground state.", "The crystal lies 17 meV per atom above another structure of this formula, one built by analogy with a form of NiAl₂O₄, in space group P4_122."]}, "run_times": {"this_property": ["HSE06 single point (14 atoms, 72 k-points, spin-polarised): 60 s on 16 vCPUs (Intel Xeon).", "HSE06 DFPT permittivity and Born charges with their ground state (14 atoms, 72 k-points, further k-points of its own for the field's response, spin-polarised): 3.6 min on 32 vCPUs (Intel Xeon).", "Together these used 2.2 vCPU-hours."]}}